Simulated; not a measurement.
{"formula": "Hf2N2S", "space_group": "Immm", "property": "phonon spectrum", "method": {"name": "harmonic phonons by finite displacements in r²SCAN", "program": "The DFT code for the forces and phonopy 4.13 for the interpolation, with our own scripts for the force constants and sums", "known_error": "In our tests of r²SCAN on insulators without moments, the highest optical frequency at Γ, without any longitudinal shift, was typically 1.3% from the measured one (91 crystals) and the entropy at 298 K 1.2% (62), with nine in ten within about 6 and 4%, but one soft polar mode was 30% too low."}, "notes": ["The force constants are from frozen waves at 11 distinct wavevectors, on a superlattice that is at least 10 Å across.", "The LO–TO splitting is from Born charges and ε∞ found by perturbation theory with r²SCAN.", "The optical frequencies at Γ are without the shift of the longitudinal modes.", "The sums over the modes are given whether or not the crystal survives to each temperature, and leave out anharmonicity and thermal expansion.", "An instability between the calculated wavevectors could be missed, as could a weak one to a uniform strain.", "The Debye temperature is that of a Debye spectrum with the same mean frequency, and can lie far from the usual one, which rests on the sound waves.", "Wavevectors q are in the reciprocal axes of the conventional cell.", "The values leave out spin–orbit coupling.", "The remaining notes are on the crystal's structure and ground state.", "A real form can lie above another if it is made at high pressure or temperature. DFT can also misrank two forms, as r²SCAN puts rutile above anatase, and hcp Co above bcc.", "The gap in r²SCAN is typically 20 to 30% too narrow, by our tests."], "caution": "Some of these results are doubtful; see the notes after them.", "values": {"has_imaginary_modes": false, "highest_frequency_cm-1": 793, "optical_frequencies_at_gamma_cm-1": [103, 131, 149, 174, 208, 314, 408, 426, 466, 561, 630, 680], "highest_longitudinal_frequency_at_gamma_cm-1": 725, "frequencies_at_zone_boundary_cm-1": {"q = (0, 0, 1)": [35, 53, 98, 116, 125, 149, 168, 192, 379, 409, 426, 459, 621, 625, 679], "q = (0, 1/2, 1/2)": [73, 105, 111, 122, 130, 185, 199, 216, 324, 460, 466, 547, 551, 755, 777], "q = (1/2, 0, 1/2)": [76, 98, 120, 122, 124, 185, 212, 291, 311, 475, 476, 579, 579, 640, 647], "q = (1/2, 1/2, 0)": [98, 110, 134, 139, 146, 232, 248, 296, 310, 416, 420, 492, 492, 785, 788]}, "dispersion_cm-1": {"(ζ, 0, 0)": {"ζ = 0": [0, 0, 0, 103, 131, 149, 208, 259, 314, 426, 466, 561, 630, 635, 680], "ζ = 1/4*": [72, 80, 103, 118, 141, 161, 178, 289, 305, 442, 499, 529, 638, 643, 650], "ζ = 1/2": [76, 109, 109, 122, 124, 186, 211, 292, 311, 475, 476, 578, 579, 643, 643], "ζ = 3/4*": [82, 89, 96, 98, 143, 175, 190, 270, 302, 434, 511, 548, 587, 644, 652], "ζ = 1": [35, 53, 98, 116, 125, 149, 168, 192, 379, 409, 426, 459, 621, 625, 679]}, "(0, ζ, 0)": {"ζ = 0": [0, 0, 0, 108, 131, 149, 174, 208, 314, 408, 466, 561, 630, 680, 725], "ζ = 1/4*": [28, 75, 87, 125, 127, 176, 179, 211, 316, 456, 464, 497, 612, 740, 750], "ζ = 1/2": [86, 102, 105, 111, 141, 185, 199, 216, 324, 459, 467, 547, 551, 755, 777], "ζ = 3/4*": [86, 87, 95, 119, 120, 179, 183, 190, 335, 452, 459, 511, 607, 645, 756], "ζ = 1": [35, 53, 98, 116, 125, 149, 168, 192, 379, 409, 426, 459, 621, 625, 679]}, "(0, 0, ζ)": {"ζ = 0": [0, 0, 0, 103, 131, 149, 174, 208, 385, 408, 426, 466, 620, 630, 680], "ζ = 1/4*": [13, 20, 36, 103, 130, 149, 177, 204, 385, 408, 426, 465, 620, 629, 680], "ζ = 1/2": [24, 38, 71, 101, 128, 149, 183, 194, 383, 409, 426, 463, 620, 627, 680], "ζ = 3/4*": [32, 49, 99, 101, 126, 149, 178, 189, 380, 409, 426, 460, 621, 625, 679], "ζ = 1": [35, 53, 98, 116, 125, 149, 168, 192, 379, 409, 426, 459, 621, 625, 679]}}, "density_of_states": {"bin_width_cm-1": 40, "percent_of_modes": [0, 4, 17, 12, 7, 7, 2, 8, 1, 0, 6, 6, 6, 4, 3, 3, 2, 2, 3, 4]}, "mean_frequency_cm-1": 329, "mean_frequency_by_element_cm-1": {"Hf": 151, "N": 559, "S": 224}, "debye_temperature_of_the_mean_frequency_K": 631, "widest_gap_cm-1": 10, "branch_groups": [{"branches": 9, "range_cm-1": [0, 385], "kinetic_energy_percent": {"Hf": 65, "S": 32}}, {"branches": 6, "range_cm-1": [395, 793], "kinetic_energy_percent": {"N": 97}}], "zero_point_energy_meV_per_atom": 61.2, "vibrational_free_energy_meV_per_atom": {"50 K": 61, "100 K": 59, "200 K": 46, "298 K": 27, "600 K": -72, "1000 K": -257}, "vibrational_entropy_J_per_K_mol_atoms": {"50 K": 2.1, "100 K": 7.0, "200 K": 15.9, "298 K": 23.1, "600 K": 38.3, "1000 K": 50.5}, "isochoric_heat_capacity_J_per_K_mol_atoms": {"50 K": 4.5, "100 K": 9.8, "200 K": 16.1, "298 K": 19.6, "600 K": 23.2, "1000 K": 24.3}, "isochoric_specific_heat_at_298_K_J_per_g_K": 0.235, "mean_on_site_force_constant_N_per_m": {"Hf": 301, "N": 274, "S": 117}, "rms_displacement_along_one_axis_at_298_K_Å": null, "rms_displacement_along_one_axis_at_0_K_Å": null, "rms_displacement_by_axis_at_298_K_Å": null}, "structure": {"cell": {"a": 3.504, "b": 4.13, "c": 11.454}, "sites": [["Hf", "4i", 0, 0, 0.174], ["N", "4j", 0.5, 0, 0.2786], ["S", "2b", 0, 0.5, 0.5]], "relaxed_in": "r²SCAN", "starting_structure": "a calculated one from the Materials Project"}, "ground_state": {"method": "r²SCAN", "program": "dft", "energy_above_hull_meV_per_atom": 44, "magnetic_order": "none"}, "notes_on_the_results": {"notes": ["No mode is imaginary at the wavevectors that were calculated. Between them the interpolation dips to 6i cm⁻¹ in a few modes, which is probably its own error.", "The zone's boundary is listed only where a wave doubles the cell. The softest mode there has 93% of its kinetic energy on Hf, and moves the atoms mostly along b.", "The displacements are unsettled and may be far off, and the sums at 50 to 200 K are less sure than the rest, since they rest on the longest waves, which the interpolation makes too soft.", "The dispersion's lines are in the reciprocal axes of the conventional cell, and run from Γ up to the wave that doubles the primitive cell. A point with * is interpolated, which is least sure for the lowest branches, and can make a real mode imaginary. At ζ = 0 the longitudinal modes have their shift for that direction. Here the interpolation may well make the lowest modes too soft.", "The remaining notes are on the crystal's structure and ground state.", "The crystal lies 44 meV per atom above another structure of this formula, one built by analogy with a form of Zr₂N₂S, in space group P6_3/mmc."]}, "run_times": {"this_property": ["r²SCAN single point, 27 runs: from 11 s (5 atoms, 288 k-points) to 62 s (10 atoms, 144 k-points) on 4 vCPUs (AMD EPYC), summing to 19 min.", "r²SCAN single point, 27 runs: from 20 s (20 atoms, 72 k-points) to 63 s (40 atoms, 36 k-points) on 16 vCPUs (AMD EPYC), summing to 19 min.", "r²SCAN DFPT permittivity and Born charges with their ground state (5 atoms, 200 k-points, further k-points of its own for the field's response): 62 s on 4 vCPUs (AMD EPYC).", "phonopy, phonon spectrum and thermal properties from given force constants (5 atoms): 2 s on 4 vCPUs (Intel Xeon).", "phonopy, phonon density of states from given force constants (5 atoms): 2 s on 4 vCPUs (Intel Xeon).", "phonopy, phonon dispersion from given force constants (5 atoms): 1 s on 4 vCPUs (Intel Xeon).", "Together these used 6.3 vCPU-hours."]}}